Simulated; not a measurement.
{"title": "A matched pair for the selective deposition of Mo: MoO₂Cl₂, with SiMe₃(NMe₂) as the inhibitor, on oxidised TiN and on HfO₂", "precursor": "MoO₂Cl₂ [dichlorodioxomolybdenum]", "inhibitor": "SiMe₃(NMe₂) [(dimethylamino)trimethylsilane]", "co-reactant": "H₂ [hydrogen]", "series": ["Selective deposition: MoO₂Cl₂ [dichlorodioxomolybdenum], after SiMe₃(NMe₂) [(dimethylamino)trimethylsilane], on two surfaces. The first is each member in turn, and the second is amorphous HfO₂ with 6.7 OH per nm²", "Selective deposition: MoO₂Cl₂ [dichlorodioxomolybdenum], after each inhibitor, on two surfaces. The first is TiN(111), with a full layer of O in the places of the next N, and H on one O in three, and the second is amorphous HfO₂ with 6.7 OH per nm²"], "method": "Plane-wave PAW DFT, on periodic slabs. Learned potentials quenched any glass and proposed the poses and paths, and r²SCAN+rVV10 refined the lowest, so it gives the structures, bond lengths and charges. The other functionals' energies are single points on those structures, with hybrids only where the slab has a gap. A lower pose or path may exist, and only a few sorts of first reaction were searched. On a layer those were up to three sorts at what is left of the surface, and one attack on the inhibitor.", "known_errors": "Such calculations failed our test of whether they predict a measured selectivity. A kinetic rule, which we fixed beforehand, turned their energies into a call of growth on one surface, on the other, or with no selectivity. It was right for 22 of 50 published cases (44%), where always saying “no selectivity” is right for 25. Of the 25 selective cases it got 6 and had 3 backwards, and it called 9 of the other 25 selective. Where all the functionals agreed it was right for 19 of 38. On 24 further cases it got 11, as does that same guess. This tests the slabs, the energies and that rule together, and says nothing of any one energy's accuracy. The simpler comparisons of rates that are given here weren't tested themselves, and neither they nor the methods' agreement should be read as a forecast of whether or where a film grows. Each surface is one small, ideal patch, which is taken to stay as it is. A rate is that of the most reactive site that was found, however scarce, so a face with few such sites can seem as reactive as one with many. Steps, grain boundaries, dirt, later reactions, the precursor's decomposition in the gas and the growth of nuclei are left out, so a ratio of first steps' rates isn't a film's selectivity. This method's transition states missed our check against measurements: r²SCAN+rVV10 put 18 of 19, mostly of small molecules on silicon and metals, lower against the gas than experiments do, and was off by 0.38 eV on average (76% of their mean size, or 3.7 decades in a rate at 250 °C), and rev-vdW-DF2 by 0.30 eV (59%). A second check judged r²SCAN+rVV10's mean errors by pass marks that we fixed beforehand. Its measurements are mostly of small molecules, and its desorptions mostly of weakly bound ones, near 200 K. The 55 free-energy barriers to desorption from metals were 22% off, mostly too high, which passes, but is no better than guessing one value for all (rev-vdW-DF2 was 30% off, mostly too low, and misses). Without Au and Ag r²SCAN+rVV10's error is 32%, which would miss. The 31 on bare oxides and graphite were 18% off, which passes (rev-vdW-DF2 was 29% off, and misses). The 20 prefactors of desorption were 1.5 decades off, mostly too high, which only just passes, but is no better than guessing one value for all. The 16 free-energy barriers to a first reaction on metals were 26% off, mostly too low, which misses (rev-vdW-DF2 was 26% off, mostly too low, and misses). The 14 free-energy barriers to a layer's decomposition on metals were 51% off, mostly too high, which misses, and is no better than guessing one value for all (rev-vdW-DF2 was 50% off, and misses). The worst was four times too high, in a perfect layer that left its fragments no free site, and 3 more layers gave no value. The 10 chances that a precursor reacts at a collision were 4.2 decades off, too high in 8, which misses, and is no better than guessing one value for all (rev-vdW-DF2 was 4.0 decades off, too high in 8, and misses). About half of those references are our estimates from the dose that saturates a face, whereas the calculation is for its best site. The 12 chances that H₂ or CH₄ reacts at a collision with a metal were 1.6 decades off, too high in 12, which passes (rev-vdW-DF2 was 1.0 decades off, too high in 10, and passes). The 43 full layers' densities were 27% off, which misses. On metals the outcome was right for 42 of 43 molecules that react on heating, and 18 of 27 that leave whole, which misses. Another 5 of its slowest cases hadn't ended. No rate was checked for a precursor of Mo, Ru or Hf, on a native oxide, or for any precursor on a layer. Our oxidised TiN ends in a closed, ordered layer, in which each O is bonded to three Ti, with no terminal OH or open Ti. In r²SCAN+rVV10 at 250 °C, eight inhibitors reacted 3 to 26 decades more slowly on it than on our amorphous TiO₂, so a real, disordered oxide on TiN may be far more reactive.", "definitions": "Energies are electronic ones, in eV, with no zero-point term. A binding energy, a top and a reaction energy count from the surface and the molecule apart, and are negative where they lie lower. A reaction's top is its highest saddle, or what stands in for one, and its products may lie higher still. Its barrier is that top above the whole molecule's bound state, as it's given. No barrier was searched between that state and the gas or a path's start, so the desorption barrier is taken as the binding's size. A reaction's values are those of the site where its path was followed, and its product may lie lower at another. A table of the fastest reaction's rates takes each method's own fastest at each temperature. But on a layer each reaction's way in from the gas was followed too, and gives the top where it's the harder step. A layer's loss counts from the intact layer, with any co-reactant apart. It's that of one of the better-held molecules, so a weaker one may go sooner, and the last ones later. A method that has no value for it is given r²SCAN+rVV10's in the fates. Those and the uptakes are a freshly dosed layer's, before any co-reactant. A star marks what is bound to the surface, and ·H a molecule or ligand that has taken up a hydrogen.", "rates": {"about": "Rates are by transition-state theory, from each named method's energies on r²SCAN+rVV10's structures, with a value for each temperature. The spread is the range of the methods' logarithms. rev-vdW-DF2 and optB88-vdW are close kin, so their agreement shows little. Gases are ideal, with their translation, rigid rotation, symmetry number and spin. Calculated vibrations are r²SCAN+rVV10's harmonic ones, of the whole molecule and of the surface's light atoms that it engages. A small imaginary one counts as real, and any under 50 cm⁻¹ is raised to that. Vibrations from the clean face are r²SCAN+rVV10's harmonic ones for the same sort of state without the inhibitor, so they leave out any entropy that crowding takes. Estimated vibrations come from a rule of ours, which turns a gas's rigid motions into soft vibrations and is fitted to calculated ones, so their prefactors are only typical ones. On 919 calculated states, most of them outside that fit, it misses the free energy's thermal part by 12% on average (about 13-fold in a rate at 280 °C), and by far more with bulky ligands, so it's shifted to match a like calculated state where there is one. Every site is taken to cover 0.2 nm², to match the calculated one, to ignore its neighbours and to trap each molecule that strikes it while it's empty. Desorption follows from that by detailed balance. “At once” marks a constant over kT/h, about 10¹³ s⁻¹, where this theory fails and no spread is given. A reaction's rate is how fast an unreacted site is converted for good, if that were its only reaction. A product can fall back until its by-product leaves, or until a further step uses it up, which is assumed to take a second. Only the time that a site spends unreacted is counted, so a rate can exceed that step's. A layer's group that leaves as a molecule counts as lost only once it's in the gas. The rate includes the wait for a molecule, so it can't exceed the collisions, and methods that all reach that limit may still differ on the barrier. Tunnelling, other conformers and a weakly bound molecule's free gliding are left out, so the spread isn't the whole error. These are single steps on an ideal face, and not rates of growth.", "celsius": [250, 400, 550], "pressures_Pa": {"precursor": 10, "inhibitor": 100, "co-reactant": 100}}, "surfaces": {"oxidised TiN": {"is": "TiN(111), with a full layer of O in the places of the next N, and H on one O in three", "note": "The full, ordered layer is an idealised ending.", "work_function_eV": {"r²SCAN+rVV10": 3.53}}, "HfO₂": {"is": "amorphous HfO₂ with 6.7 OH per nm²", "note": "This is one patch of 1.2 nm² of one glass, whose sites differ from each other and from other patches'.", "slab's_band_edges_from_the_vacuum_eV": {"r²SCAN+rVV10": {"highest_filled": -5.69, "lowest_empty": -1.4}, "HSE06-D3(BJ)": {"highest_filled": -6.39, "lowest_empty": -1.07}}}}, "precursor_on_the_clean_surfaces": {"oxidised TiN": {"cell": "0.93 nm², 112 atoms before the gas, 3×3 k-points and 540 eV", "doubts": ["Some of these results are doubtful; see the notes after them."], "whole_molecule": {"held_by": "its charge, as an ion, with 2 hydrogen bonds between its O and the face's H and 1 hydrogen bond between its Cl and the face's H", "shortest_distances_Å": {"its O to the face's H": 1.49, "its Cl to the face's H": 2.03}, "its_most_stretched_bond": "Mo–Cl, by 4%", "bader_charge_of_the_bound_molecule_e": -0.54, "binding_energy_eV": {"r²SCAN+rVV10": -1.23, "rev-vdW-DF2": -0.96, "optB88-vdW": -1.12, "spread": "0.27 eV (22%)"}, "vibrations": "calculated", "desorption": {"log10_prefactor_per_second_at_400_C": 17.3, "log10_rate_constant_per_second": {"r²SCAN+rVV10": [5.5, 8.1, 9.8], "rev-vdW-DF2": [8.1, 10.1, 11.4], "optB88-vdW": [6.6, 9.0, 10.5], "spread": [2.6, 2.0, 1.6]}}}, "fastest_reaction_by_r²SCAN+rVV10_at_400_C": {"equation": "O–H* + MoO₂Cl₂ → O–MoO₂Cl* + HCl", "sort": "exchange of its Cl with the face's O–H", "lengths_at_its_top_Å": {"O–H, parting": 1.56, "H–Cl, forming": 1.35, "Mo–O, forming": 1.94}, "barrier_eV": {"r²SCAN+rVV10": 0.9, "rev-vdW-DF2": 0.77, "optB88-vdW": 0.75, "spread": "0.15 eV (17%)"}, "reaction_energy_with_the_by_product_in_the_gas_eV": {"r²SCAN+rVV10": -0.31, "rev-vdW-DF2": -0.23, "optB88-vdW": -0.36, "spread": "0.13 eV (42%)"}, "desorption_barrier_of_the_by_product_eV": {"r²SCAN+rVV10": 0.49, "rev-vdW-DF2": 0.47, "optB88-vdW": 0.51, "spread": "0.04 eV (8%)"}, "vibrations": "calculated", "log10_prefactor_per_second_at_400_C": 12.8}, "log10_rate_of_the_fastest_reaction_per_site_per_second": {"r²SCAN+rVV10": [2.7, 2.0, 1.6], "rev-vdW-DF2": [1.4, 0.9, 0.7], "optB88-vdW": [3.0, 2.2, 1.7], "spread": [1.6, 1.3, 1.0]}, "other_reactions": [{"equation": "O–H* + MoO₂Cl₂ → O–MoOCl₂(OH)* (one of its paths)", "r²SCAN+rVV10": {"reaction_energy_eV": -1.49}, "notes_on_the_results": {"doubts": ["At 400 °C its product mostly falls back."]}}, {"equation": "O–H* + MoO₂Cl₂ → O–MoOCl₂(OH)* (one of its paths)", "doubts": ["Some of these results are doubtful; see the notes after them."], "r²SCAN+rVV10": {"reaction_energy_eV": -1.69}, "notes_on_the_results": {"doubts": ["At 400 °C its product mostly falls back.", "One of its bonds parts where no saddle was located, so its saddle is that of another stage."]}}], "notes_on_the_results": {"doubts": ["The bound molecule is an ion, with a Bader charge of -0.5 e and no bond to the face. Its periodic images repel it, so a lone one would bind more strongly."]}}, "HfO₂": {"cell": "1.19 nm², 105 atoms before the gas, 1×1 k-points and 540 eV", "doubts": ["Some of these results are doubtful; see the notes after them."], "whole_molecule": {"held_by": "2 bonds between its Mo and the face's O, 1 bond between its O and the face's Hf, 1 hydrogen bond between its Cl and the face's H and 1 hydrogen bond between its O and the face's H", "shortest_distances_Å": {"its Mo to the face's O": 2.07, "its O to the face's Hf": 2.21, "its Cl to the face's H": 2.14}, "its_most_stretched_bond": "Mo–Cl, by 9%", "bader_charge_of_the_bound_molecule_e": -0.22, "binding_energy_eV": {"r²SCAN+rVV10": -1.92, "rev-vdW-DF2": -1.5, "optB88-vdW": -1.7, "HSE06-D3(BJ)": -1.88, "ωB97M-V": -1.86, "spread": "0.42 eV (22%)"}, "vibrations": "calculated", "desorption": {"log10_prefactor_per_second_at_400_C": 18.1, "log10_rate_constant_per_second": {"r²SCAN+rVV10": [0.8, 4.7, 7.1], "rev-vdW-DF2": [4.8, 7.8, 9.7], "optB88-vdW": [3.0, 6.4, 8.5], "HSE06-D3(BJ)": [1.3, 5.0, 7.4], "ωB97M-V": [1.4, 5.1, 7.5], "spread": [4.0, 3.1, 2.6]}}}, "fastest_reaction_by_r²SCAN+rVV10_at_400_C": {"equation": "O–H* + MoO₂Cl₂ → O–MoO₂Cl* + HCl", "doubts": ["Some of these results are doubtful; see the notes after them."], "sort": "exchange of its Cl with the face's O–H", "lengths_at_its_top_Å": {"O–H, parting": 1.37, "H–Cl, forming": 1.44, "Mo–O, forming": 1.89}, "barrier_eV": {"r²SCAN+rVV10": 0.59, "rev-vdW-DF2": 0.48, "optB88-vdW": 0.54, "HSE06-D3(BJ)": 0.46, "ωB97M-V": 0.71, "spread": "0.25 eV (42%)"}, "reaction_energy_with_the_by_product_in_the_gas_eV": {"r²SCAN+rVV10": -1.02, "rev-vdW-DF2": -0.77, "optB88-vdW": -0.89, "HSE06-D3(BJ)": -1.1, "ωB97M-V": -1.01, "spread": "0.33 eV (32%)"}, "the_same_with_the_product_settled_to_a_lower_form_which_the_rates_do_not_use_eV": {"r²SCAN+rVV10": -1.22, "rev-vdW-DF2": -0.93, "optB88-vdW": -1.05, "HSE06-D3(BJ)": -1.31, "ωB97M-V": -1.21, "spread": "0.38 eV (31%)"}, "desorption_barrier_of_the_by_product_eV": {"r²SCAN+rVV10": 0.36, "rev-vdW-DF2": 0.33, "optB88-vdW": 0.36, "HSE06-D3(BJ)": 0.38, "ωB97M-V": 0.28, "spread": "0.10 eV (28%)"}, "vibrations": "calculated", "log10_prefactor_per_second_at_400_C": 12.4, "notes_on_the_results": {"doubts": ["An approximate top stands in for its transition state, so its rate is rough.", "Its top is a saddle that a separate search of ours found, and wasn't converged again here."]}}, "log10_rate_of_the_fastest_reaction_per_site_per_second": {"r²SCAN+rVV10": [4.2, 4.2, 4.1], "rev-vdW-DF2": [4.2, 4.2, 4.0], "optB88-vdW": [4.2, 4.2, 4.1], "HSE06-D3(BJ)": [4.2, 4.2, 4.1], "ωB97M-V": [4.2, 4.2, 4.1], "spread": [0.0, 0.0, 0.1]}, "other_reactions": [{"equation": "MoO₂Cl₂ → MoO₂Cl* + Cl*", "doubts": ["Some of these results are doubtful; see the notes after them."], "r²SCAN+rVV10": {"reaction_energy_eV": -1.87}, "notes_on_the_results": {"doubts": ["At 400 °C its product mostly falls back.", "One of its bonds parts where no saddle was located, so its saddle is that of another stage.", "Its saddle is very loose, or another motion's."]}}, {"equation": "O–H* + MoO₂Cl₂ → O–MoOCl₂(OH)*", "doubts": ["Some of these results are doubtful; see the notes after them."], "r²SCAN+rVV10": {"reaction_energy_eV": -1.96}, "notes_on_the_results": {"doubts": ["At 400 °C its product mostly falls back.", "Its reaction energy is that of a lower form of the product, to which no way was calculated."]}}], "notes_on_the_results": {"doubts": ["D3's coefficients for Mo switch near these structures, by a step of about 0.09 eV for each such atom, so HSE06-D3(BJ)'s values are less sure."]}}}, "inhibitor_on_the_clean_surfaces": {"oxidised TiN": {"cell": "0.93 nm², 112 atoms before the gas, 3×3 k-points and 540 eV", "whole_molecule": {"held_by": "1 hydrogen bond between its N and the face's H", "shortest_distances_Å": {"its N to the face's H": 1.49}, "its_most_stretched_bond": "Si–N, by 3%", "bader_charge_of_the_bound_molecule_e": 0.13, "binding_energy_eV": {"r²SCAN+rVV10": -1.21, "rev-vdW-DF2": -1.12, "optB88-vdW": -1.33, "spread": "0.21 eV (17%)"}, "vibrations": "calculated", "desorption": {"log10_prefactor_per_second_at_400_C": 18.1, "log10_rate_constant_per_second": {"r²SCAN+rVV10": [7.3, 9.8, 11.3], "rev-vdW-DF2": [8.2, 10.4, 11.8], "optB88-vdW": [6.2, 8.9, 10.5], "spread": [2.0, 1.5, 1.3]}}}, "fastest_reaction_by_r²SCAN+rVV10_at_400_C": {"equation": "O–H* + SiMe₃(NMe₂) → O–SiMe₃* + HNMe₂", "doubts": ["Some of these results are doubtful; see the notes after them."], "sort": "exchange of its NMe₂ with the face's O–H", "lengths_at_its_top_Å": {"O–H, parting": 1.8, "H–N, forming": 1.02, "Si–O, forming": 1.97}, "barrier_eV": {"r²SCAN+rVV10": 1.43, "rev-vdW-DF2": 1.45, "optB88-vdW": 1.44, "spread": "0.02 eV (1%)"}, "top_eV": {"r²SCAN+rVV10": 0.22, "rev-vdW-DF2": 0.33, "optB88-vdW": 0.11, "spread": "0.22 eV (100%)"}, "reaction_energy_with_the_by_product_in_the_gas_eV": {"r²SCAN+rVV10": -0.77, "rev-vdW-DF2": -0.66, "optB88-vdW": -0.8, "spread": "0.14 eV (18%)"}, "desorption_barrier_of_the_by_product_eV": {"r²SCAN+rVV10": 0.53, "rev-vdW-DF2": 0.46, "optB88-vdW": 0.61, "spread": "0.15 eV (28%)"}, "vibrations": "calculated", "log10_prefactor_per_second_at_400_C": 9.9, "notes_on_the_results": {"doubts": ["One of its bonds parts where no saddle was located, so its saddle is that of another stage."]}}, "log10_rate_of_the_fastest_reaction_per_site_per_second": {"r²SCAN+rVV10": [-7.1, -6.2, -5.7], "rev-vdW-DF2": [-8.1, -7.0, -6.3], "optB88-vdW": [-6.1, -5.4, -5.0], "spread": [2.0, 1.6, 1.3]}}, "HfO₂": {"cell": "1.19 nm², 105 atoms before the gas, 1×1 k-points and 540 eV", "whole_molecule": {"held_by": "1 bond between its N and the face's Hf", "shortest_distances_Å": {"its N to the face's Hf": 2.73}, "its_most_stretched_bond": "Si–N, by 4%", "bader_charge_of_the_bound_molecule_e": 0.02, "binding_energy_eV": {"r²SCAN+rVV10": -1.17, "rev-vdW-DF2": -0.89, "optB88-vdW": -1.18, "HSE06-D3(BJ)": -1.27, "ωB97M-V": -1.31, "spread": "0.42 eV (36%)"}, "vibrations": "calculated", "desorption": {"log10_prefactor_per_second_at_400_C": 19.1, "log10_rate_constant_per_second": {"r²SCAN+rVV10": [9.3, 11.5, 12.9], "rev-vdW-DF2": [12.1, "at once", "at once"], "optB88-vdW": [9.3, 11.5, 12.8], "HSE06-D3(BJ)": [8.4, 10.8, 12.3], "ωB97M-V": [8.0, 10.5, 12.0], "spread": [4.1, null, null]}}}, "fastest_reaction_by_r²SCAN+rVV10_at_400_C": {"equation": "O–H* + SiMe₃(NMe₂) → O–SiMe₃* + HNMe₂", "sort": "exchange of its NMe₂ with the face's O–H", "lengths_at_its_top_Å": {"O–H, parting": 1.67, "H–N, forming": 1.04, "Si–O, forming": 1.85}, "barrier_eV": {"r²SCAN+rVV10": 0.76, "rev-vdW-DF2": 0.59, "optB88-vdW": 0.73, "HSE06-D3(BJ)": 0.84, "ωB97M-V": 0.98, "spread": "0.39 eV (51%)"}, "top_eV": {"r²SCAN+rVV10": -0.41, "rev-vdW-DF2": -0.29, "optB88-vdW": -0.45, "HSE06-D3(BJ)": -0.43, "ωB97M-V": -0.33, "spread": "0.16 eV (39%)"}, "reaction_energy_with_the_by_product_in_the_gas_eV": {"r²SCAN+rVV10": -0.96, "rev-vdW-DF2": -0.85, "optB88-vdW": -0.94, "HSE06-D3(BJ)": -1.02, "ωB97M-V": -0.95, "spread": "0.17 eV (18%)"}, "desorption_barrier_of_the_by_product_eV": {"r²SCAN+rVV10": 0.95, "rev-vdW-DF2": 0.84, "optB88-vdW": 1.01, "HSE06-D3(BJ)": 0.97, "ωB97M-V": 0.93, "spread": "0.17 eV (18%)"}, "vibrations": "calculated", "log10_prefactor_per_second_at_400_C": 11.7}, "log10_rate_of_the_fastest_reaction_per_site_per_second": {"r²SCAN+rVV10": [0.4, -0.3, -0.6], "rev-vdW-DF2": [-0.8, -1.1, -1.4], "optB88-vdW": [0.7, 0.0, -0.4], "HSE06-D3(BJ)": [0.5, -0.1, -0.5], "ωB97M-V": [-0.4, -0.9, -1.1], "spread": [1.5, 1.1, 1.0]}, "other_reactions": [{"equation": "SiMe₃(NMe₂) → SiMe₃* + NMe₂*, with further changes of bonds", "doubts": ["Some of these results are doubtful; see the notes after them."], "r²SCAN+rVV10": {"top_eV": 0.26, "reaction_energy_eV": -1.41}, "notes_on_the_results": {"doubts": ["Bonds other than its own changed too, and the energies include that.", "Its reaction energy is that of a lower form of the product, to which no way was calculated."]}}]}}, "inhibitor_layers": {"oxidised TiN": {"no_layer": "No layer was built, since by r²SCAN+rVV10 the whole molecule leaves within a second even at 100 °C, and no reaction that was found would leave a lasting product within an hour at 1 kPa and up to 400 °C."}, "HfO₂": {"height_Å": 3.5, "bonds_to_the_face": {"Si–O": {"for_each_molecule": 1.0, "mean_Å": 1.66}}, "share_of_the_face_hidden_from_above": 0.76, "widest_opening_from_above_Å": 3.5, "widest_opening_with_one_missing_Å": 5.1, "face's_protons_left_in_the_cell": {"O–H": 5}, "energy_of_adding_the_first_eV": {"r²SCAN+rVV10": -1.02, "rev-vdW-DF2": -0.89, "optB88-vdW": -1.01, "HSE06-D3(BJ)": -1.08, "ωB97M-V": -1.03, "spread": "0.19 eV (19%)"}, "loss_by_heat": {"equation": "C₃H₉OSi* + H* → C₃H₁₀OSi", "top_eV": {"r²SCAN+rVV10": 0.8, "rev-vdW-DF2": 0.73, "optB88-vdW": 0.74, "HSE06-D3(BJ)": 0.8, "ωB97M-V": 0.88, "spread": "0.15 eV (19%)"}, "note": "In r²SCAN+rVV10 its top is crossed far faster than this, and the rate is set by the escape of what leaves.", "reaction_energy_with_the_by_product_adsorbed_eV": {"r²SCAN+rVV10": 0.79, "rev-vdW-DF2": 0.72, "optB88-vdW": 0.72, "HSE06-D3(BJ)": 0.78, "ωB97M-V": 0.82, "spread": "0.10 eV (13%)"}, "reaction_energy_with_the_by_product_in_the_gas_eV": {"r²SCAN+rVV10": 2.28, "rev-vdW-DF2": 2.02, "optB88-vdW": 2.25, "HSE06-D3(BJ)": 2.31, "ωB97M-V": 2.36, "spread": "0.34 eV (15%)"}, "vibrations": "calculated", "log10_rate_per_molecule_per_second": {"r²SCAN+rVV10": [-2.8, 1.8, 4.7], "rev-vdW-DF2": [-0.3, 3.8, 6.3], "optB88-vdW": [2.0, 4.9], "HSE06-D3(BJ)": [-3.1, 1.6, 4.5], "ωB97M-V": [-3.6, 1.2, 4.2]}}, "loss_by_H₂": {"equation": "C₃H₉OSi* + H₂ → C₃H₁₀OSi + H*", "top_eV": {"r²SCAN+rVV10": 1.52, "rev-vdW-DF2": 1.53, "optB88-vdW": 1.58, "HSE06-D3(BJ)": 1.52, "ωB97M-V": 1.61, "spread": "0.09 eV (6%)"}, "reaction_energy_with_the_by_product_in_the_gas_eV": {"r²SCAN+rVV10": 2.01, "rev-vdW-DF2": 1.93, "optB88-vdW": 2.15, "HSE06-D3(BJ)": 1.98, "ωB97M-V": 1.98, "spread": "0.22 eV (11%)"}, "vibrations": "calculated", "log10_rate_per_molecule_per_second": {"r²SCAN+rVV10": [-12.2, -8.9, -6.7], "rev-vdW-DF2": [-12.3, -8.9, -6.8], "optB88-vdW": [-12.9, -9.3, -7.1], "HSE06-D3(BJ)": [-12.2, -8.8, -6.7], "ωB97M-V": [-13.1, -9.6, -7.3], "spread": [0.9, 0.8, 0.6]}}}}, "precursor_on_a_full_layer": {"HfO₂": {"note": "These take the layer as given, though r²SCAN+rVV10 doesn't show it to stay at 400 or 550 °C.", "cell": "1.19 nm², with 141 atoms in the slab and its layer, 1×1 k-points and a cutoff of 540 eV", "not_searched": ["The clean face's reaction O–H* + MoO₂Cl₂ → O–MoOCl₂(OH)* wasn't searched here."], "whole_molecule": {"held_by": "bonding of its Mo to the face's O and hydrogen bonding of its O to the face's H", "shortest_distances_Å": {"its O to the face's H": 1.75, "its Mo to the face's O": 2.07}, "height_of_its_Mo_above_the_undisturbed_layer's_highest_heavy_atom_Å": -3.2, "bader_charge_of_the_bound_molecule_e": -0.25, "binding_energy_eV": {"r²SCAN+rVV10": -1.19, "rev-vdW-DF2": -0.83, "optB88-vdW": -1.09, "HSE06-D3(BJ)": -1.43, "spread": "0.60 eV (50%)"}, "vibrations": "estimated", "desorption": {"log10_prefactor_per_second_at_400_C": 17.8, "log10_rate_constant_per_second": {"r²SCAN+rVV10": [6.8, 9.2, 10.8], "rev-vdW-DF2": [10.3, 12.0, 13.0], "optB88-vdW": [7.7, 10.0, 11.4], "HSE06-D3(BJ)": [4.5, 7.5, 9.4], "spread": [5.8, 4.5, 3.6]}}}, "fastest_reaction_by_r²SCAN+rVV10_at_400_C": {"equation": "O–H* + MoO₂Cl₂ → O–MoO₂Cl* + HCl", "doubts": ["Some of these results are doubtful; see the notes after them."], "sort": "exchange of its Cl with the face's O–H", "lengths_at_its_top_Å": {"O–H, parting": 2.22, "H–Cl, forming": 1.3, "Mo–O, forming": 1.89}, "barrier_eV": {"r²SCAN+rVV10": 0.88, "rev-vdW-DF2": 0.82, "optB88-vdW": 0.8, "HSE06-D3(BJ)": 0.85, "spread": "0.08 eV (9%)"}, "top_eV": {"r²SCAN+rVV10": -0.32, "rev-vdW-DF2": -0.01, "optB88-vdW": -0.29, "HSE06-D3(BJ)": -0.58, "spread": "0.57 eV (178%)"}, "reaction_energy_with_the_by_product_in_the_gas_eV": {"r²SCAN+rVV10": -0.33, "rev-vdW-DF2": -0.16, "optB88-vdW": -0.36, "HSE06-D3(BJ)": -0.64, "spread": "0.48 eV (145%)"}, "vibrations": "calculated and from the clean face and estimated", "log10_prefactor_per_second_at_400_C": 13.2, "notes_on_the_results": {"doubts": ["Its saddle wasn't followed down to the reactants and the products.", "In the learned potential its products didn't keep the equation's bonds while they lay together on the surface, so only their energy apart is given.", "Other bonds changed too, or an inhibitor was pushed up, and the energies include that."]}}, "log10_rate_of_the_fastest_reaction_per_site_per_second": {"r²SCAN+rVV10": [2.2, 1.5, 1.2], "rev-vdW-DF2": [-0.8, -0.8, -0.7], "optB88-vdW": [1.9, 1.3, 1.0], "HSE06-D3(BJ)": [4.0, 3.4, 2.7], "spread": [4.8, 4.2, 3.4]}, "other_reactions": [{"equation": "MoO₂Cl₂ → MoO₂Cl* + Cl*", "doubts": ["Some of these results are doubtful; see the notes after them."], "r²SCAN+rVV10": {"top_eV": 0.03}, "notes_on_the_results": {"doubts": ["At 400 °C its product mostly falls back.", "Other bonds changed too, or an inhibitor was pushed up, and the energies include that."]}}, {"equation": "O–[C₃H₉Si]* + MoO₂Cl₂ → O–MoOCl₂(O[C₃H₉Si])*, where the inhibitor's group is in square brackets", "doubts": ["Some of these results are doubtful; see the notes after them."], "r²SCAN+rVV10": {"top_eV": 0.26}, "notes_on_the_results": {"doubts": ["At 400 °C its product mostly falls back.", "Its saddle wasn't followed down to the reactants and the products."]}}]}}, "precursor_on_a_layer_with_one_molecule_missing": {"HfO₂": {"note": "These take the layer as given, though r²SCAN+rVV10 doesn't show it to stay at 400 or 550 °C.", "cell": "1.19 nm², with 129 atoms in the slab and its layer, 1×1 k-points and a cutoff of 540 eV", "doubts": ["Some of these results are doubtful; see the notes after them."], "not_searched": ["The clean face's reaction O–H* + MoO₂Cl₂ → O–MoOCl₂(OH)* wasn't searched here."], "whole_molecule": {"held_by": "bonding of its Mo to the face's O, bonding of its O to the face's Hf and hydrogen bonding of its Cl to the face's H", "shortest_distances_Å": {"its Mo to the face's O": 2.08, "its O to the face's Hf": 2.37}, "height_of_its_Mo_above_the_undisturbed_layer's_highest_heavy_atom_Å": -3.4, "bader_charge_of_the_bound_molecule_e": -0.22, "binding_energy_eV": {"r²SCAN+rVV10": -1.61, "rev-vdW-DF2": -1.21, "optB88-vdW": -1.47, "HSE06-D3(BJ)": -1.74, "spread": "0.53 eV (33%)"}, "vibrations": "estimated", "desorption": {"log10_prefactor_per_second_at_400_C": 18.7, "log10_rate_constant_per_second": {"r²SCAN+rVV10": [3.4, 6.8, 9.0], "rev-vdW-DF2": [7.2, 9.8, 11.4], "optB88-vdW": [4.7, 7.8, 9.8], "HSE06-D3(BJ)": [2.1, 5.8, 8.1], "spread": [5.1, 4.0, 3.3]}}}, "fastest_reaction_by_r²SCAN+rVV10_at_400_C": {"equation": "O–H* + MoO₂Cl₂ → O–MoO₂Cl* + HCl", "sort": "exchange of its Cl with the face's O–H", "lengths_at_its_top_Å": {"O–H, parting": 1.11, "H–Cl, forming": 1.7, "Mo–O, forming": 1.92}, "barrier_eV": {"r²SCAN+rVV10": 0.75, "rev-vdW-DF2": 0.68, "optB88-vdW": 0.69, "HSE06-D3(BJ)": 0.73, "spread": "0.07 eV (9%)"}, "top_eV": {"r²SCAN+rVV10": -0.85, "rev-vdW-DF2": -0.54, "optB88-vdW": -0.78, "HSE06-D3(BJ)": -1.02, "spread": "0.48 eV (56%)"}, "reaction_energy_with_the_by_product_in_the_gas_eV": {"r²SCAN+rVV10": -0.74, "rev-vdW-DF2": -0.57, "optB88-vdW": -0.72, "HSE06-D3(BJ)": -0.94, "spread": "0.37 eV (50%)"}, "desorption_barrier_of_the_by_product_eV": {"r²SCAN+rVV10": 0.41, "rev-vdW-DF2": 0.37, "optB88-vdW": 0.47, "HSE06-D3(BJ)": 0.44, "spread": "0.10 eV (24%)"}, "vibrations": "calculated and from the clean face and estimated", "log10_prefactor_per_second_at_400_C": 13.2}, "log10_rate_of_the_fastest_reaction_per_site_per_second": {"r²SCAN+rVV10": [4.2, 4.1, 3.6], "rev-vdW-DF2": [3.6, 2.5, 1.8], "optB88-vdW": [4.2, 3.9, 3.2], "HSE06-D3(BJ)": [4.2, 4.2, 4.0], "spread": [0.6, 1.7, 2.2]}, "other_reactions": [{"equation": "MoO₂Cl₂ → MoO₂Cl* + Cl*", "doubts": ["Some of these results are doubtful; see the notes after them."], "notes_on_the_results": {"doubts": ["Its top is a constrained structure, and no saddle.", "At 400 °C its product mostly falls back.", "No top was located before its product, and none is given. A constrained structure beyond that product stands in for one in its rates, which would be about the same without it.", "Other bonds changed too, or an inhibitor was pushed up, and the energies include that."]}}, {"equation": "O–[C₃H₉Si]* + MoO₂Cl₂ → O–MoOCl₂(O[C₃H₉Si])*, where the inhibitor's group is in square brackets", "r²SCAN+rVV10": {"top_eV": 0.53, "reaction_energy_eV": -1.46}}], "notes_on_the_results": {"doubts": ["D3's coefficients for Mo switch near these structures, by a step of about 0.12 eV for each such atom, so HSE06-D3(BJ)'s values are less sure."]}}}, "comparison": {"about": "These are calculated steps on ideal slabs, and no forecast of whether or where a film grows, even where the methods agree. A rule that we built on such steps called 22 of 50 published cases of selective deposition rightly (44%), where always saying “no selectivity” gets 25. What follows comes from the same states as the rates above. The precursor's uptake is how often an empty site gains it for at least a second. Where the bound molecule stays that long, every collision is assumed to count, less any that a calculated saddle before that state turns back. Otherwise it's the collisions times the chance of its likeliest reaction that leaves its central atom there. It has a range where a product can fall back or carry that atom off, or where the whole molecule, if it ignored its neighbours, would fill most sites but leaves within a second, as the further step that uses that state up takes a second or no time. Where r²SCAN+rVV10 has a by-product leave within that second, its calculated exit is the further step, and gives no range. By our own criterion the inhibitor stays where a lone molecule takes the layer's form within 100 s at 100 Pa, and then can't return to the gas within a second. A form that loses an H to a metal, or an acidic one to a bare metallic nitride's N or a metal's adsorbed O (whose hop to the metal is assumed), stays instead unless it's over 0.2 eV uphill in free energy, with that H adsorbed or gone as H₂ at 0.1 Pa, and always where we lack the H's energy. The layer is then taken to be complete, unless heat removes one of its molecules, or takes one over the top of a scission on a metal (other than a β hydrogen's), within a second, which may only thin it, and the precursor then has no rate. Nor has it where a form that wouldn't last crosses such a top, or loses one of two fragments other than H, sooner than it returns to the gas. Otherwise, where no form stays the surface is taken to be clean, though a few molecules may still break there, and where only another form does, whose layer wasn't calculated, the precursor has no rate. A layer is full by our own cut-off on what a further molecule gains, and a missing molecule's site is as it was before the inhibitor came. Further bonds, cross-links and reactions of a molecule's leftover ligands are left out, and only a few sorts of loss were searched. A form that has given off a by-product is assumed not to return, though on a hydroxylated oxide it might, by taking a neighbouring OH's proton.", "the_inhibitor's_fate": {"oxidised TiN": {"r²SCAN+rVV10": ["reacts too slowly to stay", "reacts too slowly to stay", "reacts too slowly to stay"], "rev-vdW-DF2": ["reacts too slowly to stay", "reacts too slowly to stay", "reacts too slowly to stay"], "optB88-vdW": ["reacts too slowly to stay", "reacts too slowly to stay", "reacts too slowly to stay"]}, "HfO₂": {"r²SCAN+rVV10": ["stays", "thins or decomposes", "thins or decomposes"], "rev-vdW-DF2": ["stays", "thins or decomposes", "thins or decomposes"], "optB88-vdW": ["stays", "thins or decomposes", "thins or decomposes"], "HSE06-D3(BJ)": ["stays", "thins or decomposes", "thins or decomposes"], "ωB97M-V": ["stays", "thins or decomposes", "thins or decomposes"]}}, "log10_of_the_precursor's_uptake_on_oxidised TiN_over_that_on_HfO₂": {"without the inhibitor": {"r²SCAN+rVV10": ["-1.5 to 0.0", "-2.2 to 0.0", "-2.6 to 0.0"], "rev-vdW-DF2": ["-2.8 to 0.0", "-3.2 to 0.0", "-3.3 to 0.1"], "optB88-vdW": ["-1.2 to 0.0", "-1.9 to 0.0", "-2.4 to 0.0"], "spread": [1.6, 1.3, 0.9]}}, "at_400_C": {"the inhibitor": "By r²SCAN+rVV10, on oxidised TiN the inhibitor reacts too slowly to stay, and on HfO₂ it thins or decomposes. On oxidised TiN that is the result of our closed, ordered layer of O, and a disordered oxide may well take the inhibitor up. On HfO₂ heat removes a better-held molecule of the layer in about 10^-2 s (C₃H₉OSi* + H* → C₃H₁₀OSi, +2.3 eV). What that leaves can differ from the calculated gap.", "without the inhibitor": "By r²SCAN+rVV10, on oxidised TiN the precursor is taken up by reacting (O–H* + MoO₂Cl₂ → O–MoO₂Cl* + HCl), at about 10^2 s⁻¹, or at about 10^4 s⁻¹ if the product of another path (O–H* + MoO₂Cl₂ → O–MoOCl₂(OH)* (one of its paths)), which can fall back, is used up at once. On oxidised TiN that reaction may have an easier way than the one that is given, so the rate may be too low. On HfO₂ the precursor is taken up by reacting (O–H* + MoO₂Cl₂ → O–MoO₂Cl* + HCl), at very roughly 10^4 s⁻¹. On HfO₂ the top is approximate, so the rate is rough. Its calculated uptake is left undecided between the two by all 3 methods. It's over 1 s⁻¹ on both by all 3 methods."}}}